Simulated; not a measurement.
{"material": "amorphous Si₀.₉Mg₀.₁O₁.₁₆N₀.₅ on GaN", "family": "amorphous insulators on GaN and silicon carbide", "design": {"channel": "GaN", "host": "Si", "guest": "Mg", "share": 0.1, "nitrogen": 0.3}, "what": "one cell of amorphous Si₀.₉Mg₀.₁O₁.₁₆N₀.₅", "formula": "Mg5N24O55Si43", "method": "Quenched from the melt with the learned potential PET-MAD, which also gave the vibrations, and relaxed with its cell in r²SCAN (our DFT code). The gap with vibrations is from one snapshot, so its difference from the gap at rest is noisy. A gap is at Γ. It passes over one filled level for every 20 anions, and up to as many empty ones that are spread over fewer than ten atoms. The optical permittivity is from r²SCAN in VASP.", "check_against_measurements": {"summary": "Barriers for holes were compared with 18 photoemission values from three groups, mostly of simple oxides on GaN. A change of insulator within one group's values was 0.63 eV off, against 1.03 eV for predicting no change, but among the metal oxides alone it was hardly better than predicting no change. Barriers for electrons failed the same check (1.6 eV off, no better than no change), and oxynitrides, the interface's own dipole and the other properties are unchecked.", "properties": {"barrier for holes": {"bar": "missed, with an error in a change of 0.63 eV, where 0.5 was allowed and predicting no change gives 1.03", "least_change_taken_as_resolved": "0.65 eV"}}, "failed": {"barrier for electrons": "an error in a change of 1.63 eV, against a bar of 0.50 and 1.60 for predicting no change"}}, "known_limit": "Against 12 measured cases on GaN and SiC, ten of this method's conduction edges were within about 0.8 eV, as often high as low. MgO's was about 3 eV too low, and that of an oxide of Al and Ti 1.5 eV too high. So a change in the barrier for electrons between insulators was no better than predicting none.", "caveats": ["By our own rule, a cell is partly crystallised if its cations' strongest Bragg peak is over half a perfect crystal's. Glassy ones have 0.15 to 0.4 of it, and some lie between.", "The hybrid's gaps of these glasses can miss those of real films by about 2 eV either way. Silica's is 9.9 eV against a measured 8.9 (Afanas'ev and Stesmans, 2000), and MgO's barriers on GaN are 2.3 eV for holes and 0.1 for electrons, against a measured 1.2 and 2.8 (Supardan and colleagues, 2019)."], "quench_ps": 13.8, "partly_crystallised": false, "density_g_cm3": 2.506, "optical_permittivity_zz": 2.645, "gap_ev": {"r2scan": 4.096, "hse06": 5.058, "dielectric_dependent_pbe0": 6.988, "dielectric_dependent_pbe0_with_vibrations": 6.494}, "cations": {"Mg": {"anions_around": 4.4, "median_bond_angstrom": 2.087}, "Si": {"anions_around": 4.0, "median_bond_angstrom": 1.657}}, "largest_force_left_ev_angstrom": 0.039, "structure_from_learned_potential": {"lattice_angstrom": [[11.897, 0.0, 0.0], [0.0, 11.897, 0.0], [0.0, 0.0, 11.897]], "sites_fractional": [["Mg", 0.5639, 0.601, 0.7738], ["N", 0.5891, 0.7736, 0.9369], ["O", 0.6099, 0.1442, 0.3481], ["Si", 0.7224, 0.7837, 0.8848], ["Si", 0.732, 0.9838, 0.7018], ["Si", 0.1812, 0.3198, 0.3691], ["O", 0.3511, 0.377, 0.5786], ["Si", 0.6163, 0.1314, 0.0283], ["O", 0.1998, 0.9987, 0.3653], ["O", 0.1097, 0.2347, 0.6677], ["N", 0.3363, 0.8897, 0.7511], ["N", 0.057, 0.0334, 0.5566], ["Si", 0.8508, 0.0776, 0.3791], ["N", 0.1326, 0.586, 0.1907], ["Si", 0.6949, 0.2108, 0.2615], ["N", 0.5682, 0.5922, 0.6025], ["Mg", 0.9764, 0.2266, 0.5448], ["N", 0.9141, 0.2437, 0.8701], ["N", 0.4514, 0.6601, 0.0892], ["O", 0.1891, 0.6959, 0.7521], ["O", 0.4598, 0.1916, 0.5064], ["Si", 0.1873, 0.8649, 0.0852], ["O", 0.5688, 0.8812, 0.356], ["O", 0.8692, 0.9868, 0.1404], ["O", 0.4725, 0.9957, 0.4932], ["N", 0.9373, 0.8223, 0.4716], ["O", 0.4315, 0.2819, 0.1893], ["O", 0.0586, 0.5766, 0.9708], ["Si", 0.1034, 0.4508, 0.9723], ["Si", 0.465, 0.8675, 0.4443], ["O", 0.0353, 0.8374, 0.6759], ["O", 0.7282, 0.2922, 0.7373], ["Si", 0.0948, 0.0744, 0.4146], ["Si", 0.3381, 0.9093, 0.8937], ["Si", 0.0013, 0.7725, 0.3536], ["N", 0.5029, 0.3852, 0.3977], ["Si", 0.9231, 0.0973, 0.8339], ["Si", 0.2174, 0.4758, 0.1732], ["O", 0.743, 0.6668, 0.8101], ["O", 0.2752, 0.1354, 0.1309], ["Si", 0.4414, 0.6539, 0.5929], ["O", 0.1404, 0.7822, 0.3607], ["N", 0.6706, 0.9955, 0.0178], ["Si", 0.0884, 0.3591, 0.717], ["Si", 0.2382, 0.8745, 0.3206], ["Si", 0.6819, 0.6156, 0.5247], ["O", 0.1815, 0.4488, 0.443], ["O", 0.1646, 0.3659, 0.2426], ["Si", 0.7946, 0.8596, 0.4755], ["N", 0.3488, 0.4979, 0.234], ["Si", 0.8392, 0.5929, 0.7471], ["O", 0.7732, 0.9606, 0.3865], ["Si", 0.0059, 0.2563, 0.9762], ["O", 0.324, 0.7688, 0.9189], ["O", 0.8978, 0.0124, 0.9362], ["N", 0.9822, 0.0339, 0.335], ["N", 0.5612, 0.4767, 0.2228], ["O", 0.5057, 0.879, 0.1245], ["O", 0.6922, 0.6233, 0.0647], ["Si", 0.256, 0.4734, 0.5592], ["O", 0.7255, 0.8821, 0.7947], ["Mg", 0.9281, 0.639, 0.5107], ["O", 0.8117, 0.1487, 0.2709], ["O", 0.0802, 0.6433, 0.5634], ["O", 0.4686, 0.7793, 0.5465], ["Si", 0.5581, 0.9024, 0.9996], ["Mg", 0.4189, 0.0222, 0.6694], ["O", 0.4066, 0.6658, 0.7276], ["Si", 0.6817, 0.1627, 0.7746], ["Si", 0.9693, 0.9146, 0.5839], ["O", 0.976, 0.6397, 0.3589], ["O", 0.8499, 0.1527, 0.4885], ["O", 0.6341, 0.187, 0.9041], ["O", 0.6959, 0.5237, 0.423], ["N", 0.8064, 0.8098, 0.0003], ["O", 0.0052, 0.3766, 0.0357], ["O", 0.1052, 0.3857, 0.8494], ["N", 0.6071, 0.0622, 0.7002], ["O", 0.9637, 0.6436, 0.7464], ["N", 0.4996, 0.7018, 0.2874], ["O", 0.8321, 0.4713, 0.8075], ["N", 0.1038, 0.2177, 0.4235], ["O", 0.7288, 0.7604, 0.2237], ["Si", 0.468, 0.5828, 0.2084], ["Si", 0.1774, 0.0699, 0.06], ["N", 0.8092, 0.0923, 0.7536], ["Si", 0.4432, 0.3925, 0.2631], ["Si", 0.049, 0.6456, 0.0924], ["Si", 0.6277, 0.4359, 0.3443], ["O", 0.4877, 0.1141, 0.0732], ["O", 0.9122, 0.6498, 0.12], ["O", 0.9642, 0.8305, 0.2395], ["Si", 0.9836, 0.9642, 0.2098], ["Si", 0.7899, 0.7093, 0.1073], ["O", 0.3153, 0.2919, 0.3791], ["O", 0.1004, 0.7667, 0.0534], ["O", 0.6682, 0.2104, 0.1276], ["O", 0.9512, 0.3588, 0.6768], ["O", 0.0424, 0.0627, 0.7744], ["O", 0.2641, 0.0864, 0.6711], ["N", 0.8192, 0.9207, 0.6036], ["O", 0.7126, 0.3365, 0.3106], ["O", 0.3426, 0.8435, 0.3984], ["Si", 0.1335, 0.0931, 0.6731], ["Si", 0.8498, 0.3385, 0.7769], ["O", 0.3274, 0.5902, 0.5412], ["N", 0.2893, 0.8304, 0.1893], ["Si", 0.4941, 0.1034, 0.4059], ["N", 0.2382, 0.9583, 0.9848], ["Si", 0.5668, 0.6432, 0.0031], ["O", 0.7993, 0.5955, 0.6088], ["Si", 0.8109, 0.9535, 0.0232], ["Si", 0.6307, 0.7629, 0.3195], ["Si", 0.4115, 0.3129, 0.4755], ["Mg", 0.1367, 0.5989, 0.3635], ["N", 0.1105, 0.9724, 0.1476], ["N", 0.0893, 0.1572, 0.0002], ["O", 0.415, 0.0873, 0.2949], ["O", 0.1657, 0.4541, 0.6594], ["O", 0.2206, 0.4368, 0.0393], ["Si", 0.0735, 0.7052, 0.683], ["N", 0.7075, 0.7417, 0.4508], ["Si", 0.4019, 0.1504, 0.1721], ["O", 0.5484, 0.5448, 0.9165], ["Si", 0.3103, 0.754, 0.7811], ["Si", 0.4272, 0.779, 0.1716], ["O", 0.4618, 0.961, 0.9236]]}, "structure_after_r2scan": {"lattice_angstrom": [[11.569, -0.304, 0.154], [-0.304, 12.074, -0.062], [0.154, -0.062, 12.084]], "sites_fractional": [["Mg", 0.5541, 0.6097, 0.7714], ["N", 0.5862, 0.7711, 0.9347], ["O", 0.6119, 0.1536, 0.3467], ["Si", 0.7255, 0.7797, 0.8852], ["Si", 0.7339, 0.9768, 0.7063], ["Si", 0.1768, 0.3228, 0.3657], ["O", 0.3446, 0.3814, 0.5681], ["Si", 0.6249, 0.1234, 0.0327], ["O", 0.2006, 0.9979, 0.3672], ["O", 0.1213, 0.2373, 0.6693], ["N", 0.3367, 0.896, 0.757], ["N", 0.059, 0.0362, 0.5586], ["Si", 0.8496, 0.0811, 0.3839], ["N", 0.1291, 0.5795, 0.1888], ["Si", 0.7049, 0.2162, 0.2595], ["N", 0.5608, 0.5971, 0.601], ["Mg", 0.9792, 0.2194, 0.554], ["N", 0.916, 0.2416, 0.8741], ["N", 0.444, 0.6559, 0.0921], ["O", 0.1846, 0.7008, 0.7485], ["O", 0.4458, 0.1945, 0.4991], ["Si", 0.1877, 0.8685, 0.0903], ["O", 0.5723, 0.8788, 0.3526], ["O", 0.8682, 0.9855, 0.1445], ["O", 0.4786, 0.0017, 0.4877], ["N", 0.9362, 0.8243, 0.4704], ["O", 0.4445, 0.2821, 0.1888], ["O", 0.0649, 0.574, 0.9717], ["Si", 0.1083, 0.4509, 0.9709], ["Si", 0.4675, 0.8733, 0.4437], ["O", 0.0347, 0.8377, 0.6708], ["O", 0.7271, 0.28, 0.742], ["Si", 0.0973, 0.075, 0.417], ["Si", 0.338, 0.9117, 0.8969], ["Si", 0.9963, 0.7723, 0.3523], ["N", 0.5097, 0.3854, 0.3949], ["Si", 0.9289, 0.0965, 0.8377], ["Si", 0.213, 0.4714, 0.1727], ["O", 0.7388, 0.6621, 0.811], ["O", 0.2754, 0.141, 0.131], ["Si", 0.4382, 0.6632, 0.5915], ["O", 0.1383, 0.782, 0.3564], ["N", 0.6765, 0.9913, 0.0187], ["Si", 0.0945, 0.3581, 0.7196], ["Si", 0.24, 0.8777, 0.3211], ["Si", 0.6782, 0.6159, 0.5216], ["O", 0.1754, 0.4498, 0.4388], ["O", 0.153, 0.3626, 0.242], ["Si", 0.7916, 0.8615, 0.4751], ["N", 0.3459, 0.4908, 0.2345], ["Si", 0.8327, 0.5881, 0.745], ["O", 0.7705, 0.962, 0.3911], ["Si", 0.0055, 0.2532, 0.9817], ["O", 0.3183, 0.7723, 0.9178], ["O", 0.9053, 0.0108, 0.938], ["N", 0.9818, 0.0354, 0.3387], ["N", 0.5635, 0.4833, 0.2248], ["O", 0.5123, 0.871, 0.1256], ["O", 0.6849, 0.6228, 0.0549], ["Si", 0.2519, 0.4768, 0.5521], ["O", 0.7341, 0.8757, 0.7963], ["Mg", 0.9233, 0.6401, 0.5089], ["O", 0.8208, 0.1559, 0.2789], ["O", 0.0778, 0.6474, 0.5597], ["O", 0.4687, 0.7879, 0.5455], ["Si", 0.5606, 0.8967, 0.0004], ["Mg", 0.4248, 0.021, 0.6714], ["O", 0.4034, 0.6777, 0.7248], ["Si", 0.6837, 0.1512, 0.781], ["Si", 0.9699, 0.9133, 0.5832], ["O", 0.967, 0.6407, 0.3577], ["O", 0.8466, 0.1525, 0.4938], ["O", 0.6379, 0.177, 0.9095], ["O", 0.7022, 0.5253, 0.4226], ["N", 0.8092, 0.808, 0.0006], ["O", 0.0046, 0.3747, 0.0344], ["O", 0.116, 0.3895, 0.8483], ["N", 0.6079, 0.0504, 0.7071], ["O", 0.9606, 0.6432, 0.7456], ["N", 0.4923, 0.7, 0.2864], ["O", 0.8271, 0.4662, 0.8013], ["N", 0.1088, 0.2165, 0.428], ["O", 0.7271, 0.7531, 0.2209], ["Si", 0.4665, 0.5802, 0.2082], ["Si", 0.1757, 0.0712, 0.0614], ["N", 0.8139, 0.0865, 0.7583], ["Si", 0.44, 0.3905, 0.2668], ["Si", 0.0502, 0.6405, 0.0925], ["Si", 0.6352, 0.4404, 0.3368], ["O", 0.493, 0.1079, 0.0814], ["O", 0.9085, 0.6457, 0.1167], ["O", 0.9567, 0.831, 0.2438], ["Si", 0.9801, 0.9634, 0.2167], ["Si", 0.7872, 0.7059, 0.1031], ["O", 0.3176, 0.3052, 0.3661], ["O", 0.1021, 0.7644, 0.0613], ["O", 0.6862, 0.2031, 0.1266], ["O", 0.9544, 0.3493, 0.6826], ["O", 0.0504, 0.0659, 0.7758], ["O", 0.274, 0.0889, 0.6659], ["N", 0.817, 0.919, 0.6028], ["O", 0.7209, 0.3451, 0.2974], ["O", 0.3416, 0.8474, 0.3999], ["Si", 0.1404, 0.0972, 0.6714], ["Si", 0.8496, 0.3334, 0.782], ["O", 0.324, 0.5956, 0.538], ["N", 0.2904, 0.8357, 0.1907], ["Si", 0.4908, 0.1093, 0.4028], ["N", 0.2381, 0.9612, 0.9885], ["Si", 0.5562, 0.6417, 0.9983], ["O", 0.7931, 0.5948, 0.6095], ["Si", 0.8165, 0.9501, 0.0261], ["Si", 0.6278, 0.7601, 0.3186], ["Si", 0.41, 0.3165, 0.47], ["Mg", 0.1298, 0.5994, 0.3577], ["N", 0.1093, 0.973, 0.1502], ["N", 0.0889, 0.1574, 0.0038], ["O", 0.4106, 0.0905, 0.2948], ["O", 0.1624, 0.4585, 0.6553], ["O", 0.2238, 0.436, 0.0401], ["Si", 0.0705, 0.7082, 0.6783], ["N", 0.7032, 0.741, 0.4478], ["Si", 0.4045, 0.1528, 0.174], ["O", 0.5313, 0.5479, 0.9093], ["Si", 0.3072, 0.7613, 0.7819], ["Si", 0.4251, 0.7741, 0.1735], ["O", 0.4668, 0.9579, 0.9305]]}, "run_times": ["r²SCAN and HSE06 on the channel's crystal in our DFT code (4 atoms): 11 s on 16 vCPUs (Intel Xeon).", "melt, quench and vibrations of the glass with PET-MAD, 6 runs (127 atoms): 2,541 to 2,855 s each on 4 vCPUs (AMD EPYC).", "r²SCAN relaxation of the glass in our DFT code, 6 runs (127 atoms): 111 to 355 s each on 16 vCPUs (AMD EPYC, Intel Xeon).", "levels of the glass in our DFT code, once with HSE06 and twice with dielectric-dependent PBE0, 6 runs (127 atoms): 191 to 591 s each on 16 vCPUs (AMD EPYC, Intel Xeon).", "melt and quench of the insulator on the channel with PET-MAD, 10 runs (306 atoms): 880 to 1,679 s each on 16 vCPUs (AMD EPYC, Intel Xeon).", "r²SCAN relaxation of the stack in our DFT code, 10 runs (396 atoms): 346 to 1,397 s each on 16 vCPUs (AMD EPYC, Intel Xeon)."]}